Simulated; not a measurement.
{"formula": "MgZnSeS", "space_group": "R3m", "property": "point defect", "of": {"defect": "F on S's site"}, "method": {"name": "HSE06 supercell at one k-point, with the atoms held where r²SCAN left them after a search in PBEsol, and corrected for its size", "program": "VASP 6.6.1, with our DFT code for the band gap and the permittivities, and pydefect 0.10.1 for the correction"}, "notes": ["Charges from +1 to −1 were calculated, in a supercell of 48 atoms whose images lie 10.6 Å apart. There, at one mean-value k-point, away from Γ, VASP relaxed twelve defect structures with PBEsol, and then, with r²SCAN, the best at each charge that the defect held. A relaxation stops, often at its first step in the second functional, once it is predicted to gain under 4 meV more in the first or 8 meV in the second, and that gain is counted. One that runs out of steps may have up to 50 meV left. The size correction (after Kumagai and Oba) uses a static permittivity of 7.6 to 7.9 by axis.", "Only the nearest neighbours are listed, so longer bonds may be left out.", "The remaining notes are on the crystal's structure and ground state.", "The gap in r²SCAN is typically 20 to 30% too narrow, by our tests."], "caution": "Some of these results are doubtful; see the notes after them.", "structure": {"cell": {"a": 4.011, "c": 19.619}, "sites": [["Mg", "3a", 0, 0, 0], ["Zn", "3a", 0, 0, 0.4923], ["Se", "3a", 0, 0, 0.8683], ["S", "3a", 0, 0, 0.3731]], "relaxed_in": "r²SCAN", "starting_structure": "a calculated one from the Alexandria database"}, "values": {"host_band_gap_eV": 3.02, "stable_charges": [1, -1], "further_charges_may_be_stable": true, "transition_levels": [{"charges": "+1/-1", "above_valence_band_eV": 2.56, "below_conduction_band_eV": 0.47}]}, "ground_state": {"method": "r²SCAN", "program": "our DFT code", "energy_above_hull_meV_per_atom": 26, "magnetic_order": "none"}, "notes_on_the_results": {"notes": ["VASP then ran HSE06 on four of the defect's structures and on the perfect cell, with the atoms held. Those are the states that were stable in r²SCAN or might become so, and the hybrid hasn't tested any other charge. The valence-band top is the perfect cell's highest level, moved by r²SCAN's step from its k-point to the true top, and the gap of 3.0 eV is HSE06's by our DFT code.", "As the Fermi level rises through the gap, the defect's charge goes from +1 to −1. (+1/−1) lies 2.56 eV above the valence-band top and 0.47 eV below the conduction-band bottom. It takes more than one electron at once, but there the charge 0 lies 0.09 eV higher, so near that a negative U isn't shown.", "Counting from the valence-band top, the study from r²SCAN's energies, in the same gap, has (+1/−1) at 2.47 eV.", "At a charge of +1, it has 3 Mg at 2.13 Å, where S had 1 Zn at 2.34 Å and 3 Mg at 2.44 Å (of which 1 Zn is now 3.61 Å away), and lies 0.6 Å off the site, and one Zn atom has moved 0.7 Å away from the defect's site. At a charge of −1, it has 3 Mg at 2.01 to 2.10 Å, where S had 1 Zn at 2.34 Å and 3 Mg at 2.44 Å (of which 1 Zn is now 3.05 Å away), and lies 1.2 Å off the site.", "HSE06 often makes so wide a gap too narrow, by a few tenths of an eV or, in the widest, by over 2 eV, so levels may lie further from one edge or both than is given, and one just inside the true gap may be missed."], "on_the_method": {"known_error": "Twenty donors' levels were 0.13 eV from measured ones on average, but the eight deeper than 0.1 eV were 0.3 off and the worst 1.2."}}, "run_times": {"this_property": ["Our DFT code, r²SCAN single point (4 atoms, 108 k-points): 4 s on 4 vCPUs (AMD EPYC).", "Our DFT code, HSE06 single point (4 atoms, 108 k-points): 11 s on 16 vCPUs (AMD EPYC).", "Our DFT code, r²SCAN single point with band energies (4 atoms, 196 k-points, bands at 4 k-points): 5 s on 4 vCPUs (AMD EPYC).", "Our DFT code, r²SCAN DFPT Γ-point phonons, permittivity and Born charges with their ground state (4 atoms, 196 k-points, further k-points of its own for the field's response): 27 s on 4 vCPUs (AMD EPYC).", "pydefect, finite-size charge corrections, 16 runs: 2 to 4 s each on 4 vCPUs (AMD EPYC), summing to 46 s.", "Its runs, timed or not, include those on the perfect crystal, and the semilocal search for the defect's structures."]}}